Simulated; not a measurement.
{"formula": "PbUF7", "space_group": "P-1", "property": "orbital make-up of the electronic states", "method": {"name": "r²SCAN+rVV10, with Löwdin's projections of the states", "program": "our DFT code", "known_error": "In our tests on 61 crystals, our DFT code and VASP agreed within 0.05 eV on a centre and 1 point on a share nine times in ten, but another choice of orbitals often changes a share by 10 to 60% of itself, and typically moves a centre by 0.1 eV, or by 0.3 for an early metal's d and 0.7 for a metal's p."}, "notes": ["Our DFT code projects the states on free atoms' orbitals, made orthogonal by Löwdin's method, and our own script averages over energy, so counts and shares are approximate.", "A shell's centre is the mean energy of the middle 80% of its filled states, over all its element's atoms, and its marks are the means around their 10% and 90% points. Its count includes its share of the bonds, so a formally empty shell has one too.", "What a shell has below the lowest energy that is counted, as in the 2s bands of N, O and F, is left out, so its count can be short.", "Energies are from the valence-band top, and states are counted down to −12 eV, or −17 for Pb 6s. A shell may have gaps between its marks, so its centre is a mean and needn't be a level. Weight in a distant band can pull a mark far out, and the centre too.", "In reality the 5f states of U are much changed by spin–orbit coupling and by correlation, which are left out, so their figures are only a rough guide.", "The shares of the highest filled and the lowest empty state are means over any states that are degenerate with them. Those within 0.3 eV can differ, since a flatter band nearby can outweigh that state.", "The rest of the states lies in shells that aren't named, such as most elements' outer s, or in no orbital, as between the atoms. Most metals' empty p shells aren't projected on, so their neighbours' counts and shares take in part of that weight.", "The d shell of U is wide enough to take in part of the neighbours' states, so its weight in the filled states can be too high.", "These states are calculated without spin–orbit coupling, which would split Pb 6p.", "The remaining notes are on the crystal's structure and ground state.", "A partly filled 5f shell has several states in r²SCAN, and a calculation can end in one that is up to 0.1 eV per atom above the lowest, with another gap and another ranking of the magnetic orders. In our tests against measurement, r²SCAN bound uranium's fluorides and chlorides too strongly, by 0.06 to 0.24 eV per atom, and most at its highest valences.", "The ground state's moments on uranium are the spins alone, without the orbital moments that spin–orbit coupling brings. The real moments on uranium, and their order, may be quite different, or they may vanish.", "r²SCAN puts the filled 5f levels of uranium too high and the empty ones too low, so the real gap may be much wider than r²SCAN's, as it was by 1.5 to 2 eV in our tests of three dioxides.", "With spin–orbit coupling a gap in r²SCAN+rVV10 is usually too narrow, so it needn't be nearer the real one than the gap without.", "r²SCAN+rVV10 can choose the wrong magnetic order, or give one to a crystal that really has none."], "caution": "The crystal's structure or ground state is in some doubt; see the notes after the results.", "values": {"filled_shells": {"Pb 6s": {"electrons_per_atom": 1.9, "centre_eV": -5.5, "lower_mark_eV": -7.7, "upper_mark_eV": -1.8}, "Pb 6p": {"electrons_per_atom": 0.6, "centre_eV": -4.38, "lower_mark_eV": -5.9, "upper_mark_eV": -2.0}, "U 6d": {"electrons_per_atom": 1.3, "centre_eV": -5.35, "lower_mark_eV": -6.0, "upper_mark_eV": -4.2}, "U 5f": {"electrons_per_atom": 2.4, "centre_eV": -2.49, "lower_mark_eV": -5.0, "upper_mark_eV": 0.0}, "F 2p": {"electrons_per_atom": 5.4, "centre_eV": -4.18, "lower_mark_eV": -5.7, "upper_mark_eV": -2.9}}, "shares_within_0.3_eV_of_the_valence_band_top_percent": {"U 5f": 99, "F 2p": 1, "the rest": 1}, "shares_within_0.3_eV_of_the_conduction_band_bottom_percent": {"U 5f": 90, "F 2p": 8, "the rest": 1}, "shares_of_the_highest_filled_state_percent": {"U 5f": 98, "F 2p": 1, "the rest": 1}, "shares_of_the_lowest_empty_state_percent": {"U 5f": 91, "F 2p": 6, "Pb 6p": 1, "the rest": 2}, "other_spins_edge_below_the_valence_band_top_eV": 1.66, "other_spins_edge_above_the_conduction_band_bottom_eV": 0.05, "top_and_bottom_have_opposite_spins": false}, "structure": {"cell": {"a": 4.712, "b": 7.541, "c": 7.859, "alpha": 106.63, "beta": 102.88, "gamma": 89.78}, "sites": [["Pb", "2i", 0.1641, 0.3563, 0.3024], ["U", "2i", 0.3576, 0.1813, 0.7814], ["F", "2i", 0.017, 0.0588, 0.8438], ["F", "2i", 0.1015, 0.1848, 0.5261], ["F", "2i", 0.218, 0.4368, 0.9053], ["F", "2i", 0.2819, 0.55, 0.5932], ["F", "2i", 0.3149, 0.6782, 0.2801], ["F", "2i", 0.4078, 0.8056, 0.9571], ["F", "2i", 0.4804, 0.9211, 0.6575]], "relaxed_in": "r²SCAN+rVV10", "starting_structure": "a guess, made by putting other elements into another crystal's structure, and relaxing or resizing it with learned potentials"}, "ground_state": {"method": "r²SCAN+rVV10", "program": "our DFT code", "energy_above_hull_meV_per_atom": 0, "magnetic_order": "ferromagnetic", "kind_of_order_is_decided_in_this_method": false}, "notes_on_the_results": {"notes": ["The remaining notes are on the crystal's structure and ground state.", "The magnetic order is undecided, since the lowest states are too close to rank with confidence."]}, "run_times": {"this_property": ["Our DFT code, r²SCAN+rVV10 single point with density of states (18 atoms, 96 k-points, 768-point k-mesh for the density of states, spin-polarised): 3.0 min on 16 vCPUs (Intel Xeon)."]}}